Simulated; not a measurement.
{"formula": "AuGaS2", "space_group": "Cc", "property": "Pockels effect", "method": {"name": "r²SCAN perturbation theory for χ⁽²⁾, the Raman tensors, the Born charges and the vibrations at Γ, in a clamped cell at 0 K and at low optical frequency", "program": "The DFT code, with our own scripts for combining those by Veithen, Gonze and Ghosez's formula", "known_error": "In our tests on ten bulk crystals with gaps over 1.5 eV in r²SCAN, a main entry was typically 16% from the measured one and 0.6 to 1.3 times it, but three or four times off against films of AlN and GaN, and other entries were rougher."}, "notes": ["r is in Voigt's notation, with x along a, y along b and z normal to both. Symmetry gives the entries that aren't listed, and all change sign in the inverted crystal.", "Each largest value is over all polarisations of the light and directions of the field. The field's sense, which isn't given, is the one that makes r positive, and its parts' signs follow that.", "A field E changes the refractive index n by −n³rE/2.", "The electrons' and the ions' parts are given for the six largest entries only.", "The values leave out spin–orbit coupling.", "The remaining notes are on the crystal's structure and ground state.", "The gap in r²SCAN is typically 20 to 30% too narrow, by our tests.", "With spin–orbit coupling a gap in r²SCAN is usually too narrow, so it needn't be nearer the real one than the gap without."], "caution": "The crystal's structure or ground state is in some doubt; see the notes after the results.", "values": {"largest_r_pm_per_V": 3.08, "largest_n3r_pm_per_V": 55.7, "largest_n3r_over_the_permittivity_along_the_field_pm_per_V": 6.22, "of_the_largest_r": {"light_polarised": "at θ = 62° from z and φ = 180° from x", "field": "at θ = 33° from z and φ = 180° from x", "electrons_part_pm_per_V": 1.48, "ions_part_pm_per_V": 1.6, "clamped_permittivity_along_the_field": 8.92, "vibrations_that_give_most": [{"frequency_cm-1": 204, "part_pm_per_V": 1.26, "kinetic_energy": "85% on S and 12% on Ga"}, {"frequency_cm-1": 135, "part_pm_per_V": 0.46, "kinetic_energy": "69% on Ga and 29% on S"}]}, "r_pm_per_V": {"r13": 2.59, "r23": -2.21, "r42": -2.03, "r51": 1.8, "r21": -1.39, "r53": -0.7, "r31": -0.45, "r62": -0.42, "r33": -0.14, "r11": -0.13}, "electrons_parts_pm_per_V": {"r13": 1.59, "r23": -1.91, "r42": -1.86, "r51": 1.73, "r21": -0.42, "r53": 0.06}, "ions_parts_pm_per_V": {"r13": 1.0, "r23": -0.3, "r42": -0.17, "r51": 0.07, "r21": -0.97, "r53": -0.76}, "refractive_indices_for_light_polarised": {"at θ = 25° from z and φ = 180° from x": 2.549, "along b": 2.565, "at θ = 65° from z and φ = 0° from x": 2.74}}, "structure": {"cell": {"a": 8.648, "b": 8.611, "c": 6.265, "beta": 131.18}, "sites": [["Au", "4a", 0, 0.0125, 0], ["Ga", "4a", 0.0865, 0.3797, 0.4597], ["S", "4a", 0.1691, 0.38, 0.1793], ["S", "4a", 0.2568, 0.1706, 0.7707]], "relaxed_in": "r²SCAN", "starting_structure": "a calculated one from the Alexandria database"}, "ground_state": {"method": "r²SCAN", "program": "dft", "energy_above_hull_meV_per_atom": 34, "magnetic_order": "none"}, "notes_on_the_results": {"notes": ["The electrons' response keeps r²SCAN's own gap, which is about 1.7 eV on its k-mesh, though a mesh can miss the band edges. The cell is clamped, as above its acoustic resonances, so the part that a piezoelectric strain adds is left out.", "The product n³r is largest for about the same light and field as r.", "The ratio of n³r to the clamped permittivity along the field is largest for about the same light and field as r.", "The remaining notes are on the crystal's structure and ground state.", "Learned potentials relaxed some other structures of this formula and put them higher, and DFT didn't calculate them, so one may still be lower."]}, "run_times": {"this_property": ["r²SCAN DFPT Raman tensors and χ⁽²⁾ with their ground state (8 atoms, 4×4×4 k-mesh, 6×6×6 k-mesh for the density and further k-points of its own for the field's response): 2.1 min on 16 vCPUs (AMD EPYC).", "r²SCAN DFPT Γ-point phonons, permittivity and Born charges with their ground state (8 atoms, 100 k-points, further k-points of its own for the field's response): 90 s on 16 vCPUs (Intel Xeon).", "Together these used 57 vCPU-minutes."]}}